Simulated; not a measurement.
{"formula": "CdCN2", "space_group": "R-3m", "property": "point defect", "of": {"defect": "O on N's site"}, "method": {"name": "r²SCAN supercell at one k-point, searched from several starting structures in PBEsol, corrected for its size, and set against HSE06's band edges", "program": "VASP 6.6.1, with our DFT code for the band edges and the permittivity, and pydefect 0.10.1 for the correction", "known_error": "Twenty donors' levels were 0.15 eV from measured ones on average, but the seven deeper than 0.1 eV were 0.4 off and the worst 1.4; formation energies were 0.5 eV off for Schottky and Frenkel pairs, nearly all in halides, and a like calculation of neutral oxygen vacancies was 0.8 eV off."}, "notes": ["Charges from +1 to −1 were calculated, in a supercell of 64 atoms whose images lie 9.5 Å apart. There, at one mean-value k-point, away from Γ, VASP relaxed nine defect structures with PBEsol, and then, with r²SCAN, the best at each charge that the defect held. A relaxation stops, often at its first step in the second functional, once it is predicted to gain under 4 meV more in the first or 8 meV in the second, and that gain is counted. One that runs out of steps may have up to 50 meV left. The size correction (after Kumagai and Oba) uses a static permittivity of 8.1 to 16.9 by axis.", "The remaining notes are on the crystal's structure and ground state.", "The gap in r²SCAN is typically 20 to 30% too narrow, by our tests."], "caution": "Some of these results are doubtful; see the notes after them.", "structure": {"cell": {"a": 3.547, "c": 14.549}, "sites": [["Cd", "3a", 0, 0, 0], ["C", "3b", 0, 0, 0.5], ["N", "6c", 0, 0, 0.4156]], "relaxed_in": "r²SCAN", "starting_structure": "a measured one from the Crystallography Open Database"}, "values": {"host_band_gap_eV": 3.63, "stable_charges": null, "transition_levels": [{"charges": "+1/0", "above_valence_band_eV": null, "below_conduction_band_eV": null}, {"charges": "0/-1", "above_valence_band_eV": null, "below_conduction_band_eV": null}], "formation_energy_with_fermi_level_at_valence_band_top_eV": {"+1": -0.78, "0": null, "-1": 4.18}, "formation_energy_with_fermi_level_in_mid_gap_eV": null, "growth_for_these_energies": {"chemical_potentials_from_elements_at_0_K_eV": {"O": -2.51, "N": -0.04}, "in_equilibrium_with": ["elemental C", "elemental Cd", "solid CdO from the Materials Project"]}, "unpaired_electrons": {"+1": 0, "0": 1, "-1": 0}}, "ground_state": {"method": "r²SCAN", "program": "our DFT code", "energy_above_hull_meV_per_atom": 0, "magnetic_order": "none"}, "notes_on_the_results": {"notes": ["Aligned by the mean electrostatic potential, HSE06's valence-band top lies 0.48 eV below r²SCAN's, and its conduction-band bottom 0.36 eV above r²SCAN's, whose gap is 2.79 eV with the supercell's settings. Unless it is said below, a deep level stays put while those edges move, so its depth changes by that edge's shift.", "The charges' crossing (+1/−1) lies 2.48 eV above the valence-band top.", "At a charge of +1, it has 1 C at 1.21 Å, where N had 1 C at 1.23 Å. At a charge of −1, it has 1 C at 1.33 Å, where N had 1 C at 1.23 Å, and lies 1.0 Å off the site. At a charge of 0 the defect has the localised electron. 31% of its orbital is on one C, with 26% on one N, 19% on one O and 6% on one Cd nearby. The C's bond to N, of 1.19 Å, lengthens by 0.06 Å, and its bond to O, of 1.21 Å, lengthens by 0.08 Å. The angle between those two bonds closes from 180° to 140°.", "By these energies the crystal can't form from N₂ at 1000 K and 1 bar (−1.03 eV for N), so the growth that needs the least of that gas is taken, whether or not it is the best.", "The following capture's numbers are only for information, and aren't settled, since the energy of one of its two charges isn't. At a charge of 0 the defect can capture a hole from the valence-band top, which frees 2.43 eV. The atoms then move, by 3.1 amu^½ Å in mass-weighted distance, and give 1.80 eV to phonons, so the emission peaks at 0.63 eV. Of that relaxation, 0.32 eV is the correction for the cell's size, mostly for the ions' polarisation beyond it. The motion and its forces are only those within the cell. By the forces that set off that motion, the phonons' mean energy is 87 meV, and so the Huang–Rhys factor is 21. That makes the band 0.93 eV wide at half its height in the cold, and 0.97 eV at 300 K. The two states' parabolas cross 0.05 eV up, which is the classical barrier to capture without light. Any error in HSE06's gap passes into these energies.", "At a charge of 0 the electron is loosely trapped. In our tests such ones came out up to 1.1 eV deeper than in HSE06, so that charge's energy and levels aren't settled. That charge may be the lowest in mid-gap, so the energy there isn't settled.", "These numbers aren't settled, and are only for information. The charges that came out stable are +1, 0 and −1. With the Fermi level at the valence-band top, the formation energy came out at 1.65 eV at a charge of 0. A localised carrier's energy is from an orbital of the distorted cell without it, and moves with its band edge from r²SCAN to HSE06. Counted from the valence-band top, the runs put the level (+1/0) at 2.43 eV and the level (0/−1) at 2.53 eV. In mid-gap the formation energy came out at 1.03 eV.", "With the Fermi level less than 0.78 eV above the valence-band top its energy is below zero, so it would form until it had pushed the Fermi level back.", "Only the nearest neighbours are listed, so longer bonds may be left out. HSE06 often makes so wide a gap too narrow, by a few tenths of an eV or, in the widest, by over 2 eV, so levels may lie further from one edge or both than is given, and one just inside the true gap may be missed. The edges' error also passes into the formation energies of charged states, and of those with a shallow or localised carrier."]}, "run_times": {"this_property": ["Our DFT code, r²SCAN single point (4 atoms, 196 k-points): 4 s on 4 vCPUs (AMD EPYC).", "Our DFT code, HSE06 single point with band energies (4 atoms, 196 k-points, bands at 2 k-points): 13 s on 16 vCPUs (AMD EPYC).", "Our DFT code, r²SCAN single point with band energies (4 atoms, 320 k-points, bands at 4 k-points): 4 s on 4 vCPUs (AMD EPYC).", "Our DFT code, r²SCAN DFPT Γ-point phonons, permittivity and Born charges with their ground state (4 atoms, 320 k-points, further k-points of its own for the field's response): 14 s on 4 vCPUs (AMD EPYC).", "pydefect, finite-size charge corrections, 12 runs: 2 to 4 s each on 4 vCPUs, summing to 32 s.", "Its runs, timed or not, include those on the perfect crystal, and any on an element, but not those behind its hull of competing phases."]}}